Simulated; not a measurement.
{"formula": "K3TiBr7", "space_group": "Cm", "property": "band gap", "method": {"name": "HSE06, without phonons or spin–orbit coupling, but for the values that name the coupling", "program": "dft", "known_error": "We have no test on such crystals, and in our tests on other compounds of early transition metals HSE06 was usually wider than the measured gap, mostly an edge of absorption, by 0.4 to 1.0 eV."}, "notes": ["Coordinates of k are in the reciprocal axes of the conventional cell."], "caution": "The crystal's structure or ground state is in some doubt; see the notes after the results.", "structure": {"cell": {"a": 9.113, "b": 10.915, "c": 7.376, "beta": 102.07}, "sites": [["K", "2a", 0, 0, 0], ["K", "4b", -0.0068, 0.2767, 0.5227], ["Ti", "2a", 0.4928, 0, 0.0246], ["Br", "2a", 0.3337, 0, 0.2715], ["Br", "2a", 0.6481, 0, 0.7774], ["Br", "2a", 0.9844, 0, 0.5408], ["Br", "4b", 0.1617, 0.3371, 0.1943], ["Br", "4b", 0.3233, 0.1634, 0.8537]], "relaxed_in": "r²SCAN+rVV10", "starting_structure": "a calculated one from the Alexandria database"}, "values": {"band_gap_eV": 2.01, "gap_type": "indirect, but nearly direct", "valence_top_at": "zone-boundary point k = (0, 1, 0)", "conduction_bottom_at": "Γ", "least_direct_gap_eV": 2.03, "least_direct_gap_at": "zone-boundary point k = (0, 1, 0)", "band_gap_with_spin_orbit_eV": 1.97}, "ground_state": {"method": "r²SCAN+rVV10", "program": "dft", "energy_above_hull_meV_per_atom": 79, "band_gap_eV": 1.17, "magnetic_order": "none"}, "notes_on_the_results": {"notes": ["The gap with spin–orbit coupling is HSE06's, less the 0.04 eV that the coupling takes from the gap in r²SCAN on this structure.", "The remaining notes are on the crystal's structure and ground state.", "The crystal's relaxation moved far from the starting structure."]}, "run_times": {"this_property": ["HSE06 single point with band energies (11 atoms, 45 k-points, bands at 7 k-points): 31 s on 16 vCPUs (Intel Xeon).", "r²SCAN single point, 2 runs (11 atoms): 21 s (32 k-points) and 43 s (120 k-points) on 4 vCPUs (Intel Xeon).", "r²SCAN single point with band energies (11 atoms, 32 k-points, bands at 72 k-points): 18 s on 16 vCPUs (Intel Xeon).", "r²SCAN single point with band energies (11 atoms, 32 k-points, bands at 26 k-points): 31 s on 4 vCPUs (Intel Xeon).", "r²SCAN+SOC single point with band energies (11 atoms, 32 k-points, with a search for the band edges over many further k-points): 46 s on 16 vCPUs (Intel Xeon).", "Together these used 32 vCPU-minutes.", "Of these, the runs added for a study of the band edges with spin–orbit coupling (methods run: r²SCAN, r²SCAN+SOC) used 23 vCPU-minutes.", "A calculation may also rest on runs that weren't added for it."]}}